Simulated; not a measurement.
{"formula": "PrCo2Ga", "space_group": "P2/m", "property": "relaxed structure and formation energy", "method": {"name": "r²SCAN", "program": "our DFT code", "known_error": "On magnetic metals in our tests, it missed measured formation enthalpies by 0.08 eV per atom and volumes by 2% on average. Its competing phases and elements may have used one too. Put on one zero, their energies agreed within 0.13 meV per atom in nine of ten, but about one magnetic run in fifty ended in another state."}, "notes": ["A learned potential took the relaxation's first steps, and DFT finished it. No distortion of lower symmetry was looked for, except any that an order of spins or orbitals brings, so the crystal may be unstable against one.", "The hull is built from a list of measured and predicted phases of these elements, in the same method. Most of those were relaxed by a learned potential and then loosely by DFT, which in a few left the potential's cell as it was.", "The states at the Fermi level are averaged over about 0.1 eV.", "A label such as Co1 counts that element's sites, in the structure's order.", "The formation energy is relative to double hcp Pr, ferromagnetic fcc Co (lower in r²SCAN than its usual form) and α-Ga.", "Pr is calculated as trivalent, with its 4f electrons held in the core, so their moment and levels are left out. Its PAW file is pslibrary's, regenerated with an added f projector that was set by agreement with VASP.", "Holding 4f in the core leaves false steps in formation energy from one lanthanide to the next. The energy above the hull mostly cancels these steps. r²SCAN puts the magnetic metals Cr, Fe and Co too low in energy beside many of their compounds, so one that has been made can seem unstable, most of all where that element is among its competing phases. In our tests, the formation energies of CoSb, Co₂P, Zr₂Co, HfCo₂, FeGe, FeSi and Cr₃Si lay about 0.1 to 0.2 eV per atom above measured ones, but those of Pt's alloys with Cr or Fe (CrPt₃, FePt, FePt₃ and Fe₃Pt) lay about as far below. A frozen 4f shell overstates the lanthanides' contraction. In our r²SCAN tests against measured cells, insulators' volumes were typically 2% too large with Pr or Nd and 1 to 2% too small with Dy to Tm, against 0.5% too large with Y, La or Lu.", "r²SCAN can give a metal moments that are too large, or that the real one lacks, and can choose the wrong order."], "caution": "Some of these results are doubtful; see the notes after them.", "structure": {"cell": {"a": 5.472, "b": 3.69, "c": 7.045, "beta": 91.47}, "sites": [["Pr", "2m", 0.2449, 0, 0.6758], ["Co", "1b", 0, 0.5, 0], ["Co", "1e", 0.5, 0.5, 0], ["Co", "2n", 0.3123, 0.5, 0.3401], ["Ga", "2m", 0.2533, 0, 0.1225]], "relaxed_in": "r²SCAN", "before_relaxation": {"source": "a calculated one from the Materials Project", "space_group": "Pmma", "cell": {"a": 5.282, "b": 3.734, "c": 6.944}, "sites": [["Pr", "2e", 0.25, 0, 0.3278], ["Co", "2b", 0, 0.5, 0], ["Co", "2f", 0.25, 0.5, 0.6677], ["Ga", "2e", 0.25, 0, 0.8848]]}}, "values": {"formation_energy_eV_per_atom": -0.107, "energy_above_hull_meV_per_atom": 236, "band_gap_eV": 0.0, "states_at_fermi_level_per_eV_per_atom": 0.44, "unenhanced_sommerfeld_coefficient_mJ_per_K2_per_mol_of_atoms": 1.03, "density_g_per_cm3": 7.67, "volume_Å3_per_atom": 17.78, "magnetic_order_without_4f_moments": "ferrimagnetic", "kind_of_order_is_decided_in_this_method": true, "net_moment_without_4f_moments_μB_per_formula_unit": 0.97, "dimensions_of_bonding": 3, "is_polar": false, "nearest_neighbours_Å": {"Co–Ga": 2.42, "Pr–Co": 3.03}, "neighbours": {"Pr": "10 Co at 3.03 to 3.56 Å, 3 Ga (1 at 3.06, 1 at 3.11 and 1 at 3.15 Å) and 4 Pr (1 at 3.60, 2 at 3.69 and 1 at 3.78 Å)", "Co1": "4 Ga at 2.45 Å, 4 Co (2 at 2.74 and 2 at 2.91 Å) and 4 Pr at 3.25 Å", "Co2": "4 Ga at 2.46 Å, 4 Co (2 at 2.63 and 2 at 2.74 Å) and 4 Pr at 3.23 Å", "Co3": "2 Ga at 2.42 Å, 3 Co (1 at 2.63, 1 at 2.91 and 1 at 3.01 Å) and 6 Pr (2 at 3.03, 2 at 3.05 and 2 at 3.56 Å)", "Ga": "6 Co (2 at 2.42, 2 at 2.45 and 2 at 2.46 Å) and 3 Pr (1 at 3.06, 1 at 3.11 and 1 at 3.15 Å)"}, "shortest_distances_of_other_pairs_Å": {"Ga–Ga": 3.23}, "lowest_mixture_of_other_formulas": [{"formula": "PrGa", "space_group": "Cmcm", "share_of_atoms": 0.5, "formation_energy_eV_per_atom": -0.685, "structure_is_from": "the Materials Project"}, {"formula": "Co", "share_of_atoms": 0.5}], "energy_above_that_mixture_meV_per_atom": 236}, "measured": ["Measured on PrGaCo2 (Pmma): volume 17.41 Å³/atom (diffraction)."], "notes_on_the_results": {"notes": ["The crystal's relaxation began in space group Pmma with 8 atoms in the primitive cell, and didn't keep that symmetry.", "Another structure of this formula, one from the Materials Project in space group Pmma, lies 12 meV per atom above the crystal.", "Against the structure on which the magnetic orders were first compared, the lowest one's relaxation strains the crystal by up to 3.8% and shifts atoms by up to 0.33 Å."]}, "run_times": {"relaxation_and_ground_state": ["The learned potential PET-OMat, first guess at the structure, which DFT may not use (8 atoms): 6 s on 4 vCPUs (AMD EPYC).", "Our DFT code, r²SCAN single point, 5 runs (8 atoms): from 12 s (72 k-points, spin-polarised) to 36 s (320 k-points, spin-polarised, light settings) on 4 vCPUs (AMD EPYC), summing to 1.9 min.", "Our DFT code, r²SCAN single point, 18 runs (spin-polarised): from 11 s (8 atoms, 320 k-points, light settings) to 40 s (32 atoms, 80 k-points, light settings) on 16 vCPUs (AMD EPYC), summing to 6.1 min.", "Our DFT code, r²SCAN relaxation, 6 runs (spin-polarised): from 21 s (8 atoms, 280 k-points, 6 steps) to 1.8 min (16 atoms, 175 k-points, 7 steps) on 16 vCPUs (AMD EPYC), summing to 4.2 min.", "Our DFT code, r²SCAN single point (16 atoms, 160 k-points, spin-polarised, light settings): 39 s on 16 vCPUs (AMD EPYC).", "Our DFT code, r²SCAN single point with band energies (8 atoms, 630 k-points, bands at 435 k-points, spin-polarised): 35 s on 16 vCPUs (AMD EPYC).", "Together these used 3.2 vCPU-hours."]}}